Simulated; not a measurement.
{"formula": "Fe2NbSn", "space_group": "Fm-3m", "property": "Bader charges", "method": {"name": "r²SCAN, with Bader's analysis of the density", "program": "our DFT code", "known_error": "In our tests on over 100 crystals, our DFT code's and VASP's mean charges of an element differed by 0.01 e in the median, and by about 0.3 e at most, in perchlorates, where our DFT code's match a calculation with all the electrons."}, "notes": ["A Bader charge is not an oxidation state: in a salt it's usually smaller, and in an alloy it also counts how the atoms share the space.", "Our own script averages the atoms' charges, and gives any maximum of the density on a bond between two like atoms of a non-metal or metalloid to those atoms.", "Electrons between the atoms, as in an electride, count as an atom's unless the density has a maximum there.", "The values leave out spin–orbit coupling.", "The remaining notes are on the crystal's structure and ground state.", "r²SCAN puts the magnetic metals Cr, Fe and Co too low in energy beside many of their compounds, so one that has been made can seem unstable, most of all where that element is among its competing phases.", "r²SCAN can give a metal moments that are too large, or that the real one lacks, and can choose the wrong order."], "caution": "The crystal's structure or ground state is in some doubt; see the notes after the results.", "values": {"mean_charges_e": {"Fe": -0.32, "Nb": 0.82, "Sn": -0.18}, "mean_basin_volumes_Å3": {"Fe": 13.3, "Nb": 14.7, "Sn": 18.2}}, "structure": {"cell": {"a": 6.205}, "sites": [["Fe", "8c", 0.25, 0.25, 0.25], ["Nb", "4a", 0, 0, 0], ["Sn", "4b", 0.5, 0.5, 0.5]], "relaxed_in": "r²SCAN", "starting_structure": "a calculated one from the Alexandria database"}, "ground_state": {"method": "r²SCAN", "program": "our DFT code", "energy_above_hull_meV_per_atom": 66, "magnetic_order": "antiferromagnetic"}, "notes_on_the_results": {"notes": ["The remaining notes are on the crystal's structure and ground state.", "In its magnetic order, a distortion strains the crystal by up to 1.7%, which is averaged out in the structure that is given."]}, "run_times": {"this_property": ["Our DFT code, r²SCAN single point with Bader charges (8 atoms, 720 k-points, spin-polarised): 75 s on 4 vCPUs (AMD EPYC)."]}}